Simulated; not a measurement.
{"formula": "Cs2PdH4", "space_group": "P4_2/mnm", "property": "surface energy and band edges", "of": {"face": "(1 0 0)", "termination": "H, with Cs2PdH2 at 1.17 Å beneath it as cut"}, "method": {"name": "r²SCAN+rVV10 on a slab, with HSE06 for the band edges that are marked so", "program": "dft", "known_error": "In our tests on ten faces, ionisation energies were on average 0.4 eV off in HSE06 and 0.8 in r²SCAN, and up to 1.1 and 1.7 too low (MgO), and seven faces' affinities 0.3 and 0.4 eV off on average, and up to 0.9 and 1.2; the surface energy is untested."}, "notes": ["The band edges are the crystal's own, and leave out the face's states in the gap.", "The cut breaks 14.9 Cs–H (3.12 Å) bonds per nm², for the two new faces together.", "The slab is bare and stoichiometric. A learned potential (PET-OMat) chose its cut and starting positions, from which r²SCAN+rVV10 relaxed it, with its middle held. A reconstruction may have been missed.", "The remaining notes are on the crystal's structure and ground state.", "The gap in r²SCAN+rVV10 is typically 20 to 30% too narrow, by our tests."], "structure": {"cell": {"a": 6.137, "c": 8.741}, "sites": [["Cs", "4d", 0, 0.5, 0.25], ["Pd", "2a", 0, 0, 0], ["H", "4e", 0, 0, 0.1885], ["H", "4f", 0.19, 0.19, 0]], "relaxed_in": "r²SCAN+rVV10", "starting_structure": "a calculated one from the Materials Project", "slab": {"atoms": 42, "thickness_A": 18.4, "surface_cell": {"a": 6.14, "b": 8.74, "gamma": 90.0}}}, "values": {"surface_energy_J_per_m2": 0.25, "ionisation_energy_eV": 4.62, "electron_affinity_eV": 1.49, "ionisation_energy_hse06_eV": 5.3, "electron_affinity_hse06_eV": 1.08, "gap_at_face_eV": 2.85, "filled_surface_states_above_valence_top_eV": 0.29, "tensile_surface_stress_averaged_over_directions_N_per_m": 0.1, "outer_atoms_move_out_from_slab_middle_A": {"H": -0.14}}, "ground_state": {"method": "r²SCAN+rVV10", "program": "dft", "energy_above_hull_meV_per_atom": 0, "magnetic_order": "none"}, "run_times": {"this_property": ["The learned potential PET-OMat, first guess at the structure, which DFT may not use (14 atoms): 11 s on 4 vCPUs (AMD EPYC).", "The learned potential PET-OMat, screening and relaxations of candidate slabs, 3 runs (at most 128 atoms): from 39 s (1 face) to 7.8 min (12 faces) on 16 vCPUs (AMD EPYC), summing to 10 min.", "r²SCAN+rVV10 relaxation in a fixed cell, 6 runs (cell with vacuum): from 17 s (28 atoms, 6 k-points, 4 steps) to 41 s (84 atoms, 3 k-points, 4 steps) on 16 vCPUs (AMD EPYC), summing to 2.5 min.", "r²SCAN+rVV10 single point, 8 runs (cell with vacuum): from 10 s (28 atoms, 12 k-points) to 30 s (84 atoms, 8 k-points) on 16 vCPUs (AMD EPYC), summing to 2.6 min.", "r²SCAN+rVV10 single point, 4 runs: from 9 s (14 atoms, 48 k-points) to 20 s (28 atoms, 4 k-points, cell with vacuum) on 4 vCPUs (AMD EPYC), summing to 52 s.", "r²SCAN+rVV10 single point with band energies, 3 runs (cell with vacuum): from 37 s (42 atoms, 12 k-points, bands at 16 k-points) to 90 s (84 atoms, 8 k-points, bands at 10 k-points) on 16 vCPUs (AMD EPYC), summing to 2.8 min.", "r²SCAN+rVV10 single point with band energies, 2 runs (14 atoms, bands at 1 k-point): 8 s (3×3×3 k-mesh) and 8 s (32 k-points) on 4 vCPUs (AMD EPYC).", "HSE06 single point with band energies (14 atoms, 3×3×3 k-mesh, bands at 3 k-points): 10 s on 16 vCPUs (AMD EPYC).", "HSE06 single point, 3 runs (cell with vacuum): from 25 s (28 atoms, 4 k-points) to 65 s (42 atoms, 4 k-points) on 16 vCPUs (AMD EPYC), summing to 2.3 min.", "Together these used 5.6 vCPU-hours.", "These runs were for 3 cuts of its faces together."]}}